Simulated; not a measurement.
{"formula": "CaFe4Sn6", "space_group": "I-42m", "property": "magnetic moments under pressure", "method": {"name": "r²SCAN, from cells of slightly less and more volume with the shape and atoms relaxed, at 0 K", "program": "dft", "known_error": "In our tests of r²SCAN on three strongly magnetic metals, the net moment's fall with pressure was within 12% of the measured one in two of them, but three times too small in YFe₂, and in 29 crystals whose d ln m/d ln V was 1 or more, another meta-GGA found no magnetic order in half, and typically differed by a factor of two in the rest."}, "notes": ["The values leave out spin–orbit coupling.", "The remaining notes are on the crystal's structure and ground state.", "r²SCAN puts the magnetic metals Cr, Fe and Co too low in energy beside many of their compounds, so one that has been made can seem unstable, most of all where that element is among its competing phases. r²SCAN puts grey tin, the reference for Sn, about 0.1 eV per atom too far below white tin, the metal (against the real difference in Mehl et al., arXiv:2010.07168). So a metal's formation energy can be about 0.1 eV too high for each Sn atom, as our fit to measured intermetallics also finds, with a wide scatter. That changes its energy above the hull only where elemental Sn is a competing phase.", "r²SCAN can give a metal moments that are too large, or that the real one lacks, and can choose the wrong order."], "caution": "The crystal's structure or ground state is in some doubt; see the notes after the results.", "structure": {"cell": {"a": 6.849, "c": 9.586}, "sites": [["Ca", "2a", 0, 0, 0], ["Fe", "8i", 0.1514, 0.1514, 0.4308], ["Sn", "4c", 0, 0.5, 0], ["Sn", "8i", 0.1883, 0.1883, 0.7136]], "relaxed_in": "r²SCAN", "starting_structure": "a guess, made by putting other elements into a known structure and scaling its cell"}, "values": {"log_moment_slope_with_log_volume": 1.39, "hydrostatic_bulk_modulus_GPa": 61.0}, "ground_state": {"method": "r²SCAN", "program": "dft", "energy_above_hull_meV_per_atom": 156, "magnetic_order": "antiferromagnetic", "kind_of_order_is_decided_in_this_method": false}, "notes_on_the_results": {"notes": ["With 2% less and more volume (steps of 0.02 in ln V), and the shape and atoms relaxed, in the same magnetic order, the pressure changes by +1.28 and −1.16 GPa, which is a bulk modulus of 61.0 GPa. Each 1% of volume changes a by 0.37% and c by 0.27%.", "The integral of the spin density's size, which is 1.04 μB per atom, changes by −2.99% when squeezed and by +2.58% when stretched, so d ln m/d ln V is 1.39.", "The remaining notes are on the crystal's structure and ground state.", "The magnetic order is undecided, since the lowest states are too close to rank with confidence.", "In its magnetic order, a distortion strains the crystal by up to 1.8% and shifts atoms by up to 0.09 Å, which is averaged out in the structure that is given."]}, "run_times": {"this_property": ["r²SCAN relaxation in a fixed cell, 6 runs (22 atoms, 192 k-points, spin-polarised): from 58 s (2 steps) to 3.0 min (5 steps) on 16 vCPUs, summing to 12 min."]}}